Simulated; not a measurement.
{"formula": "LaFeN2", "space_group": "P3_121", "property": "refractive index and optical absorption", "method": {"name": "r²SCAN by independent particles, moved to HSE06's gap, without excitons, local fields, phonons or spin–orbit coupling", "program": "dft", "known_error": "We have no test on magnets, and in our tests on 54 other crystals with direct gaps over 1.2 eV, it missed the refractive index measured below the gap by 3% on average."}, "notes": ["In a magnet one shift for all transitions is crude, and those within an ion's own shell, which colour many such crystals, are missing. r²SCAN misplaces the f levels of La, so the transitions from or to them are unreliable.", "HSE06 can open a false gap in a magnetic chalcogenide, pnictide or intermetallic compound of V, Cr, Fe, Co or Ni that is really a metal, or make a real gap far too wide: in one of our tests three times the measured one.", "The onsets share the error of HSE06's gap. In our tests on 44 magnetic insulators of 3d metals, HSE06 missed the measured gap, mostly an edge of absorption, by 0.7 eV on average, and was usually too wide.", "The remaining notes are on the crystal's structure and ground state.", "r²SCAN can choose the wrong magnetic order, or give one to a crystal that really has none."], "caution": "The crystal's structure or ground state is in some doubt; see the notes after the results.", "structure": {"cell": {"a": 5.628, "c": 6.458}, "sites": [["La", "3a", 0.3489, 0, "1/3"], ["Fe", "3b", 0.4182, 0, "5/6"], ["N", "6c", 0.1202, 0.6908, 0.9534]], "relaxed_in": "r²SCAN", "starting_structure": "a calculated one from the Alexandria database"}, "values": {"refractive_index_at_long_wavelengths": 3.05, "electronic_permittivity": 9.32, "refractive_index_at_589_nm": 3.52, "refractive_index_at_589_nm_by_polarisation": {"across c": 3.46, "along c": 3.64}, "birefringence_at_long_wavelengths": 0.105, "birefringence_at_589_nm": 0.183, "abbe_number": null, "onset_of_direct_absorption_at_1_per_μm_eV": 2.73, "onset_above_band_gap_eV": 0.25, "onset_of_direct_absorption_at_10_per_μm_eV": 2.74, "direct_absorption_at_589_nm_per_μm": 0, "efficiency_of_an_ideal_solar_cell_0.5_μm_thick_by_direct_absorption_percent": 7.4}, "ground_state": {"method": "r²SCAN", "program": "dft", "energy_above_hull_meV_per_atom": 0, "magnetic_order": "antiferromagnetic"}, "notes_on_the_results": {"notes": ["Every transition is moved up by 1.24 eV, which makes the least direct gap 2.73 eV, as in HSE06. The band gap in HSE06 is 2.49 eV, and without phonons nothing is absorbed between the two.", "The transition across r²SCAN's least direct gap is weak: its Kane energy 2|p|²/m is 0.34 eV, as a mean over polarisations (0.00 across c and 1.0 along c). The first transition at that point whose mean Kane energy is 1 eV or more lies 0.54 eV higher. But absorption is strong just above that gap, so the transition across the least direct gap doesn't describe the edge.", "Up to 10 eV, the mean ε₂, smoothed, has a peak of 15 at 3.1 eV.", "The mean index rises by 0.6767 from 656 to 486 nm, for an Abbe number of 3.7, which doesn't count, since the crystal absorbs at or near those wavelengths.", "Sunlight (AM1.5G) offers 6.4 mA/cm² above the band gap of 2.49 eV, of which a film 500 nm thick on a mirror, with no reflection at its front, absorbs 3.7 by direct transitions. With only the radiative loss of a perfect absorber with that gap, a film's efficiency would be 7.4%.", "The remaining notes are on the crystal's structure and ground state.", "Without a U, the gap in r²SCAN of a compound with moments on an open d shell can be several times too narrow."]}, "run_times": {"this_property": ["HSE06 single point with band energies (24 atoms, 36 k-points, bands at 9 k-points, spin-polarised): 2.9 min on 16 vCPUs (AMD EPYC).", "r²SCAN single point with independent-particle optics, 2 runs (24 atoms, 144 k-points, spin-polarised): 58 s (1 k-point for the optics, 134 empty bands) and 45 min (177 empty bands) on 16 vCPUs (AMD EPYC).", "Together these used 13 vCPU-hours."]}}